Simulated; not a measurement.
{"formula": "CaF2", "space_group": "Fm-3m", "property": "relaxed structure and ground state", "method": {"name": "optB88-vdW", "program": "VASP 6.6.1", "in_general": "The crystal is relaxed with density functional theory in VASP, a plane-wave PAW code, using optB88-vdW, a nonlocal van der Waals functional, with spin. DFT starts from a learned potential's guess (PET-MAD or PET-OMat) where that lies near the starting structure, and from the starting structure too where the guess goes far. A few collinear magnetic orders are tried wherever a moment survives, and the relaxation keeps the starting symmetry unless such an order lowers it. All this is at 0 K, for perfectly ordered crystals, without zero-point energy, spin–orbit coupling or a Hubbard U. VASP gives the energies, forces and stresses, and our own optimiser moves the atoms and the cell, with the stress corrected for the finite cutoff."}, "values": {"volume_Å3_per_atom": 13.54, "density_g_per_cm3": 3.19, "formation_energy_eV_per_atom": -4.203, "band_gap_eV": 7.27, "least_direct_gap_eV": 7.53, "magnetic_order": "none"}, "structure": {"cell": {"a": 5.456}, "sites": [["Ca", "4a", 0, 0, 0], ["F", "8c", 0.25, 0.25, 0.25]], "relaxed_in": "optB88-vdW", "starting_structure": "a measured one from the Crystallography Open Database", "before_relaxation": {"space_group": "Fm-3m", "cell": {"a": 5.463}, "sites": [["Ca", "4a", 0, 0, 0], ["F", "8c", 0.25, 0.25, 0.25]]}}, "measured": ["Measured at 298 K: a = 5.463 Å (Schreyer et al., Journal of Applied Crystallography, 2014; COD 2300449). The relaxed volume is 0.4% smaller."], "notes_on_the_results": {"notes": ["Relaxed CaF₂: space group Fm-3m, 3 atoms in the primitive cell, 13.54 Å³ per atom, 3.19 g/cm³", "Neighbours: Ca has 8 F at 2.36 Å [CaF₈ cube]. F has 4 Ca at 2.36 Å. The shortest Ca–Ca distance is 3.86 Å.", "Formation energy: −4.203 eV per atom, from fcc Ca (space group Fm-3m) and F₂ molecules.", "Magnetism: no moments survive from a start with parallel spins.", "Band gap (optB88-vdW): 7.27 eV, indirect, from X to Γ. The least direct gap is 7.53 eV, at Γ."]}, "run_times": {"this_calculation": ["VASP, optB88-vdW single point, 2 runs (3 atoms): 12 s (5×5×5 k-mesh, spin-polarised, light settings) and 14 s (8×8×8 k-mesh) on 16 vCPUs (AMD EPYC).", "The learned potential PET-OMat, finite-difference Hessian to precondition DFT's relaxation (3 atoms): 8 s on 4 vCPUs (AMD EPYC).", "VASP, optB88-vdW relaxation (3 atoms, 5×5×5 k-mesh, 3 steps): 18 s on 16 vCPUs (AMD EPYC).", "VASP, optB88-vdW single point with band energies (3 atoms, 6×6×6 k-mesh, bands at 80 k-points): 17 s on 16 vCPUs (Intel Xeon).", "Together these used 17 vCPU-minutes."]}}